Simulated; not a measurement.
{"formula": "Cs4ZrO4", "space_group": "P2_1/c", "property": "lattice thermal conductivity", "of": {"temperature_K": 600}, "method": {"name": "the phonons' Boltzmann equation with three-phonon, four-phonon and isotope scattering, and wave-like tunnelling between branches, on forces from r²SCAN+rVV10", "program": "The DFT code, phono3py 4.13 and FourPhonon 1.3, with our own scripts for the force constants", "known_error": "In our tests near 300 K, some in PBEsol, crystals that were too anharmonic for this method or had imaginary modes came out at 0.3 to 4 times the measured value."}, "notes": ["An element's sites are numbered in the order in which the structure lists them.", "Wavevectors q are in the reciprocal axes of the conventional cell.", "The remaining notes are on the crystal's structure and ground state.", "The gap in r²SCAN+rVV10 is typically 20 to 30% too narrow, by our tests."], "caution": "Some of these results are doubtful; see the notes after them.", "structure": {"cell": {"a": 7.136, "b": 19.709, "c": 7.097, "beta": 112.64}, "sites": [["Cs", "4e", 0.1524, 0.0836, 0.2222], ["Cs", "4e", 0.2, 0.2173, 0.674], ["Cs", "4e", 0.2821, 0.0162, 0.7525], ["Cs", "4e", 0.3238, 0.6877, 0.3296], ["Zr", "4e", 0.2459, 0.6226, 0.8056], ["O", "4e", 0.0776, 0.6913, 0.6115], ["O", "4e", 0.0904, 0.595, 0.9724], ["O", "4e", 0.2872, 0.5481, 0.6387], ["O", "4e", 0.5018, 0.6661, 0.9875]], "relaxed_in": "r²SCAN+rVV10", "starting_structure": "a measured one from the Crystallography Open Database"}, "values": {"conductivity_W_per_m_K": null}, "ground_state": {"method": "r²SCAN+rVV10", "program": "dft", "energy_above_hull_meV_per_atom": 0, "magnetic_order": "none"}, "notes_on_the_results": {"notes": ["The conductivity isn't settled, since at 600 K the calculated widths of its phonons are on average 15.1% of their frequencies, counting none as over 100%, and we trust this perturbation theory only up to 8%. Without four-phonon scattering, whose calculated rates are unsure once they are so high, the mean width would be 9.0%. The fitted force constants give no imaginary phonon.", "The solution itself came to 0.47 W/(m K), as a mean over directions. That and the figures below may be far off, and count as no values. In our tests, crystals that were too anharmonic mostly came out at 0.4 to 0.9 times their measured conductivities, but CuI at 4 times. The force constants were fitted to the forces in 70 randomly displaced supercells, with Born charges found by perturbation theory with r²SCAN.", "By direction, the solution came to 0.45 W/(m K) along a, 0.47 along b and 0.49 along c.", "The heat capacity is 1.57 MJ/(m³ K). In displacements as large as classical thermal motion's, the cubic forces are 29% of the harmonic ones. The strongest bonds set that figure, which says little of a loosely held atom. Over all the modes, most of which carry little heat, the phonons' widths are on average 15.1% of their frequencies, and would be 9.0% without four-phonon scattering. Four-phonon collisions make 29% of the scattering of those that carry the heat.", "Half of the heat is carried by phonons below 26 cm⁻¹, and nine tenths below 270, in a spectrum that reaches 687 and whose widest gap runs from 312 to 562. Half is carried by free paths of over 2.9 nm, in modes that hold 0.98% of the heat capacity. Half is carried by phonons that are faster than 1.2 km/s, and half by those that live longer than 2.1 ps. These medians follow whichever modes still carry the heat, so more scattering can raise them.", "By frequency, in steps of 100 cm⁻¹ from zero, the shares of the heat are 84, 3, 6, 1, 0 and 4%, with 3% above 600. By branch, counted from the lowest at each wavevector, the first 6 carry 14, 21, 12, 7, 8 and 2%, and the other 102 together 36%.", "These are the 8 modes with the largest shares of the heat on this mesh of 147 wavevectors, each with its number of equivalent wavevectors, its frequency, speed and lifetime, and their joint share: branch 3 at q = (0, 0, 1/7), ×2, 23 cm⁻¹, 2.9 km/s, 4.3 ps, 3.2%; branch 2 at q = (0, 1/3, 0), ×2, 8 cm⁻¹, 1.5 km/s, 18 ps, 2.8%; branch 5 at q = (0, 1/3, 1/7), ×4, 26 cm⁻¹, 2.6 km/s, 2.9 ps, 2.8%; branch 2 at q = (1/7, 0, 0), ×2, 10 cm⁻¹, 1.8 km/s, 9.0 ps, 2.5%; branch 2 at q = (1/7, 0, −1/7), ×2, 14 cm⁻¹, 1.7 km/s, 9.1 ps, 2.4%; branch 2 at q = (1/7, 1/3, 0), ×4, 13 cm⁻¹, 1.5 km/s, 7.8 ps, 2.4%; branch 1 at q = (1/7, 1/3, 0), ×4, 12 cm⁻¹, 1.5 km/s, 6.8 ps, 2.2%; branch 2 at q = (1/7, 1/3, −1/7), ×4, 15 cm⁻¹, 1.6 km/s, 5.7 ps, 2.2%. The modes nearest Γ also stand for the longer waves that the mesh misses, so their shares, and those of the lowest frequencies, depend on the mesh. The four-phonon rates are sampled at random, so the lifetime and share of a mode that is scattered mostly that way can be far off.", "It would be 16% higher without four-phonon scattering, the same with one isotope of each element, and the same by relaxation times, which treat every collision as resisting the flow. Tunnelling between modes gives 71% of it, or 0.33 W/(m K), which is left out of the shares of the heat above. Our own correction for the longest sound waves, which phono3py's mesh samples poorly, gives 4% of the conductivity. In grains of 100 nm, whose walls scatter every phonon, it is 0.46 W/(m K), or 98% as much. That includes 0.33 W/(m K) of tunnelling, which was calculated again with the walls' scattering added to the modes' widths. Of the heat in those grains, tunnelling aside, half is carried below 26 cm⁻¹ and nine tenths below 278, and the lowest three branches carry 45%. With tunnelling, the conductivity within such a grain is 0.44 W/(m K) along a, 0.46 along b and 0.48 along c. Tunnelling isn't calculated again for the mean values without four-phonon scattering and with one isotope of each element, but is held at 0.33 W/(m K).", "By the fitted force constants, the lowest optical mode at Γ is 22 cm⁻¹, with 83% of its kinetic energy on Cs (32% on Cs2 and 30% on Cs4); and the lowest mode of the waves that double the cell, at q = (0, 1/2, 0), is 9 cm⁻¹, with 77% of its kinetic energy on Cs (20% on Cs4 and 20% on Cs3) and 13% on Zr. Under 40 cm⁻¹ the fit can be off by tens of cm⁻¹, and can hide a weak instability. A mode can be low because its atoms are heavy, so these shares needn't show which atom is held most loosely.", "At 600 K its phonons are strongly damped. Heat then also shifts their frequencies, which is left out, and can change the value by a third or more.", "A separate calculation of its harmonic spectrum, by frozen waves, found no imaginary mode at its own wavevectors."]}, "run_times": {"this_property": ["Drawing of randomly displaced supercells: 5 s on 4 vCPUs (AMD EPYC).", "r²SCAN+rVV10 single point, 74 runs: from 15 s (108 atoms, 1 k-point) to 3.3 min (180 atoms, 2 k-points) on 16 vCPUs (Intel Xeon), summing to 59 min.", "r²SCAN DFPT permittivity and Born charges with their ground state (36 atoms, 12 k-points, further k-points of its own for the field's response): 70 s on 16 vCPUs (Intel Xeon).", "phono3py and FourPhonon, phonon Boltzmann transport with three-phonon scattering and randomly sampled four-phonon processes, after a fit of force constants to given forces (36 atoms, 147 three-phonon q-points): 15 min on 16 vCPUs (Intel Xeon).", "Together these used 20 vCPU-hours."]}}